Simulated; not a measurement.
{"formula": "SrAg2Ga", "space_group": "P6_3/mmc", "property": "optical response and colour of a metal", "method": {"name": "r²SCAN", "program": "dft", "known_error": "In our tests on 21 metals, its reflectance near 633 nm missed the measured one by 4 percentage points in the median, but by 19 to 28 in copper, TiN and AuAl₂, and in an earlier test by 38 in VN."}, "notes": ["The spectrum is that of independent particles, without local fields or spin–orbit coupling. The free electrons' damping isn't calculated, but taken as 0.1 eV. The transitions between bands are smeared by 0.1 eV, and their lifetimes, which would smooth peaks and dips, are left out.", "A reflectance is a flat surface's at normal incidence, and the colour is that of its mirror reflection in daylight. They and ε are means over polarisations. The film is free-standing and has that mean ε, and the sunlight is AM1.5G. The sphere is far smaller than the wavelength, and a value for a range is a mean over photon energy. The dip is the lowest clear local minimum from 390 to 750 nm, and its place is only rough.", "r²SCAN puts the filled d bands of Ag too high, so any transitions from them begin too low, in a true metal by some tenths of an eV.", "The lowest plasmon is taken as the first energy at which ε₁ rises through zero with an ε₂ under 2, or under 5 if that zero is sharp. The strongest peak of energy loss can lie far higher."], "caution": "The crystal's structure or ground state is in some doubt; see the notes after the results.", "values": {"unscreened_plasma_energy_of_free_electrons_eV": 5.94, "least_unscreened_plasma_energy_over_polarisations_eV": 3.27, "polarisation_of_plasmon_and_onset": "across c", "lowest_plasmon_eV": 3.19, "interband_onset_eV": null, "width_of_clear_window_above_plasmon_eV": 0.0, "reflectance_percent": {"450 nm": 58, "550 nm": 51, "633 nm": 62, "650 nm": 67}, "permittivity_at_633_nm": {"ε1": -5.3, "ε2": 5.2}, "dip_in_reflectance": {"wavelength_nm": 570, "reflectance_percent": 50}, "interband_ε2": {"0.5 eV": 41, "0.75 eV": 19, "1 eV": 19, "1.25 eV": 14, "1.5 eV": 6.6, "2 eV": 5.2, "3 eV": 3.2, "5 eV": 3.5}, "plasmonic_quality_−ε1/ε2_at_633_nm": 1.0, "colour_CIELAB": {"L*": 78, "a*": 4, "b*": -3, "C*": 5}, "sunlight_absorbed_by_an_opaque_piece_percent": 31, "daylight_through_a_10_nm_film_percent": 49, "width_of_hyperbolic_range_eV": 0.05, "absorption_of_a_small_sphere_in_water_um2_per_um3": {"400 to 700 nm": 42, "700 to 1350 nm": 4.1}, "mean_interband_ε2_from_800_to_2500_nm": 19}, "structure": {"cell": {"a": 4.57, "c": 10.75}, "sites": [["Sr", "2c", "1/3", "2/3", 0.25], ["Ag", "4f", "1/3", "2/3", 0.5511], ["Ga", "2a", 0, 0, 0]], "relaxed_in": "r²SCAN", "starting_structure": "a guess, made by putting other elements into a known structure and scaling its cell"}, "ground_state": {"method": "r²SCAN", "program": "dft", "energy_above_hull_meV_per_atom": 86, "magnetic_order": "none"}, "notes_on_the_results": {"notes": ["The free electrons' plasma energy is 5.94 eV (6.9 across c and 3.3 along c). The plasmon is given for light polarised across c, where the crystal conducts best. With the transitions between bands, the lowest plasmon lies at 3.19 eV, where that polarisation's ε₁ rises through zero and ε₂, with the free electrons' part, is 3.1. With such a loss a zero counts only if its width is under a fifth of its energy, and this one's width is 0.61 eV. By axis, the lowest plasmons are: 3.19 eV across c and none under 8 eV (a zero at 0.62 eV is too damped) along c.", "Up to 8 eV, the mean ε₂ of the transitions between bands has local peaks of 7.3 at 2.3 eV and 7.0 at 3.6 eV. For light polarised across c, the ε₂ of the transitions between bands is already over 1 at 0.3 eV, the lowest energy that is looked at, so no onset is given. It is over 1 at the plasmon, so no clear window, in which it would stay under 1, opens there.", "At 633 nm, by axis, ε is −7.2 + 4.3i across c and −1.5 + 7.0i along c. Depending on the polarisation, it reflects 72% across c and 41% along c, a contrast of 30 points by the unrounded values.", "Between 0.5 and 5 eV, a small sphere of it in water absorbs with its most prominent peak at 2.95 eV, where its cross-section for each volume is 101 μm² per μm³ and ε is −3.2 + 2.3i for the polarisation that absorbs most. The sphere's plasmon needs ε₁ near −3.5 and a small ε₂.", "From 0.76 eV to 0.81 eV the crystal is hyperbolic: ε₁ is negative for one polarisation and positive for another, and in both larger in size than ε₂. The loss matters least at 0.80 eV, where ε is −87 + 28i across c and 18 + 17i along c. Its lower end is set by the positive ε₁, and just beyond it ε is 13 + 14i along c. Its upper end is set by the positive ε₁, and just beyond it ε is 19 + 19i along c.", "The remaining notes are on the crystal's structure and ground state.", "The crystal's relaxation moved far from the starting structure.", "Another structure of this formula, one from Alexandria in space group Pnma, lies 37 meV per atom below the crystal."]}, "run_times": {"this_property": ["r²SCAN single point with independent-particle optics (8 atoms, 400 k-points, 129 bands, k·p interpolation between the k-points): 77 s on 4 vCPUs (Intel Xeon)."]}}